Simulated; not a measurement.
{"formula": "NaMn(CO3)2", "space_group": "P-1", "property": "refractive index and optical absorption", "method": {"name": "r²SCAN+U by independent particles, moved to HSE06's gap, without excitons, local fields, phonons or spin–orbit coupling", "program": "dft", "known_error": "We have no test on magnets, and in our tests on 54 other crystals with direct gaps over 1.2 eV, it missed the refractive index measured below the gap by 3% on average."}, "notes": ["In a magnet one shift for all transitions is crude, and those within an ion's own shell, which colour many such crystals, are missing.", "The onsets share the error of HSE06's gap. In our tests on 44 magnetic insulators of 3d metals, HSE06 missed the measured gap, mostly an edge of absorption, by 0.7 eV on average, and was usually too wide.", "The remaining notes are on the crystal's structure and ground state.", "In our tests on oxides, the gap in r²SCAN with a U missed measured ones by 0.5 eV on average, and was about as often too wide as too narrow.", "r²SCAN+U can choose the wrong magnetic order, or give one to a crystal that really has none.", "With a U, an order of the d orbitals can distort a crystal far more than it really does."], "caution": "Some of these results are doubtful; see the notes after them.", "values": {"refractive_index_at_long_wavelengths": 1.81, "electronic_permittivity": 3.28, "refractive_index_at_589_nm": 1.88, "refractive_index_at_589_nm_by_polarisation": {"at 46° from c": 1.6, "another way at 46° from c": 1.92, "at 21° from a": 2.08}, "birefringence_at_long_wavelengths": 0.409, "birefringence_at_589_nm": 0.486, "abbe_number": 14, "onset_of_direct_absorption_at_1_per_μm_eV": 3.05, "onset_above_band_gap_eV": 0.06, "onset_of_direct_absorption_at_10_per_μm_eV": 3.64, "direct_absorption_at_589_nm_per_μm": 0, "efficiency_of_an_ideal_solar_cell_0.5_μm_thick_by_direct_absorption_percent": 2.1}, "structure": {"cell": {"a": 4.626, "b": 4.785, "c": 5.907, "alpha": 91.29, "beta": 111.52, "gamma": 118.04}, "sites": [["Na", "1a", 0, 0, 0], ["Mn", "1g", 0, 0.5, 0.5], ["C", "2i", 0.4832, 0.2517, 0.7162], ["O", "2i", 0.2229, 0.2888, 0.7173], ["O", "2i", 0.2378, 0.4969, 0.2889], ["O", "2i", 0.4672, 0.9837, 0.7324]], "relaxed_in": "r²SCAN+U (U = 1.7 eV on Mn)", "starting_structure": "a calculated one from the Alexandria database"}, "ground_state": {"method": "r²SCAN+U", "program": "dft", "energy_above_hull_meV_per_atom": 0, "magnetic_order": "antiferromagnetic"}, "notes_on_the_results": {"notes": ["Every transition is moved up by 1.49 eV, which makes the least direct gap 3.05 eV, as in HSE06. The band gap in HSE06 is 2.99 eV, and without phonons nothing is absorbed between the two.", "The transition across r²SCAN+U's least direct gap is forbidden or nearly so: its Kane energy 2|p|²/m is under 0.01 eV. No transition at that point up to 3.0 eV higher has a mean Kane energy of 1 eV.", "Some polarisation reaches 1 per μm at 3.05 eV, but from 3.23 to 3.55 eV none does, and only at 4.68 eV do they all. The first polarisation lies at 10° from c and the last at 54° from c, 63° apart. In between, the strongest absorption falls back to 0.00 per μm, at 3.40 eV.", "Up to 10 eV, the mean ε₂, smoothed by 0.1 eV, has peaks of 3.8 at 4.0 eV, 1.5 at 5.2 eV and 2.4 at 7.5 eV.", "Sunlight (AM1.5G) offers 1.9 mA/cm² above the band gap of 2.99 eV, of which a film 500 nm thick on a mirror, with no reflection at its front, absorbs 0.9 by direct transitions. With only the radiative loss of a perfect absorber with that gap, a film's efficiency would be 2.1%.", "A weaker band lies below the main absorption, and the onset at 1 per μm may be either's.", "The remaining notes are on the crystal's structure and ground state.", "The crystal's relaxation began in space group R-3 with 10 atoms in the primitive cell, and didn't keep that symmetry."]}, "run_times": {"this_property": ["HSE06 single point with band energies (20 atoms, 45 k-points, bands at 10 k-points, spin-polarised): 74 s on 16 vCPUs (Intel Xeon).", "r²SCAN+U single point with independent-particle optics (20 atoms, 192 k-points, 129 bands, k·p interpolation between the k-points, spin-polarised): 94 s on 16 vCPUs (Intel Xeon).", "r²SCAN+U single point with independent-particle optics (20 atoms, 192 k-points, 1 k-point for the optics, 37 empty bands, spin-polarised): 56 s on 16 vCPUs (Intel Xeon).", "Together these used 60 vCPU-minutes."]}}